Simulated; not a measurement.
{"series": "The Ru adatom on Ru2Al3 (Os2Al3 type)", "what_changes": "the face", "about": "These values are gathered from the members' own records, and the series may have further members that aren't given here. A pair of members is compared in the methods that have both. The methods disagree on it if two put it in opposite orders, each by more than any stated margin, and it's otherwise too close to tell if one is within that margin. Signs are counted likewise. A percentage is null where the mean size is within the margin. Agreement between methods doesn't show that they're right.", "quantities": [{"quantity": "its migration barrier in the easiest direction, in eV", "methods_and_checks": ["Plane-wave DFT, on the structures of each member's meta-GGA, which began from a learned potential's search. PBEsol and RPBE are single points. A migration barrier is the highest saddle of the lowest route found on which the defect advances without end, over the lowest form that has the same atoms, which needn't lie on that route. The faces are bare and relaxed, and are ideal cuts unless a note says otherwise. A plane's energy here is the mean of an ideal cut's two sides, so a single face of another plane can be lower. This method missed its lab check. The main method differed from 11 measured barriers of a metal's own adatom, on faces of Al, Cu, Ir, Rh and W, by 22% on average (9 too high), and gave no value for 1 more. Our limit for passing is 20%. Vacancies, formation energies and compounds' faces are unchecked."], "members": [{"member": "(001)", "note": "Its cell has 112 sites. The search found other magnetic states, lower by up to 0.15 eV in r²SCAN. Their energies are used, but their structures weren't relaxed again. r²SCAN tends to overstate metals' magnetism.", "r²SCAN": 1.29, "PBEsol": 1.49, "RPBE": 1.34}, {"member": "(101)"}, {"member": "(103)"}, {"member": "(110)", "note": "Its cell has 125 sites. In r²SCAN the Ru adatom on (110) rests at 0 K as Ru on Al's site and Al adatom, which is 0.67 eV lower, and its barrier counts from there. From the route's own lowest form its barrier is 0.28 eV in r²SCAN. The search found other magnetic states, lower by up to 0.18 eV in r²SCAN. Their energies are used, but their structures weren't relaxed again. r²SCAN tends to overstate metals' magnetism. In r²SCAN the Al adatom on (110) forms for under 0.15 eV, so in equilibrium this face wouldn't stay as it was cut.", "r²SCAN": 1.0, "PBEsol": 1.44, "RPBE": 0.92}, {"member": "(112)", "note": "Its cell has 92 sites. The search found other magnetic states, lower by up to 0.19 eV in r²SCAN. Their energies are used, but their structures weren't relaxed again. r²SCAN tends to overstate metals' magnetism. In r²SCAN the Al adatom on (112) forms for under 0.15 eV, so in equilibrium this face wouldn't stay as it was cut. In r²SCAN the Ru vacancy on (112) forms for under 0.15 eV, so in equilibrium this face wouldn't stay as it was cut.", "r²SCAN": 1.39, "PBEsol": 1.41, "RPBE": 1.23}]}, {"quantity": "its activation energy in the easiest direction, with its effective formation from the bulk at the exact composition, in eV", "methods_and_checks": ["Plane-wave DFT, on the structures of each member's meta-GGA, which began from a learned potential's search. PBEsol and RPBE are single points. A migration barrier is the highest saddle of the lowest route found on which the defect advances without end, over the lowest form that has the same atoms, which needn't lie on that route. The faces are bare and relaxed, and are ideal cuts unless a note says otherwise. A plane's energy here is the mean of an ideal cut's two sides, so a single face of another plane can be lower. This method missed its lab check. The main method differed from 11 measured barriers of a metal's own adatom, on faces of Al, Cu, Ir, Rh and W, by 22% on average (9 too high), and gave no value for 1 more. Our limit for passing is 20%. Vacancies, formation energies and compounds' faces are unchecked."], "members": [{"member": "(001)", "note": "Its cell has 112 sites. The search found other magnetic states, lower by up to 0.15 eV in r²SCAN. Their energies are used, but their structures weren't relaxed again. r²SCAN tends to overstate metals' magnetism. Among the single defects, which set the chemical potentials: The search found other magnetic states, lower by up to 0.53 eV in r²SCAN, 0.19 eV in PBEsol and 0.26 eV in RPBE. Their energies are used, but their structures weren't relaxed again. r²SCAN tends to overstate metals' magnetism.", "r²SCAN": 3.59, "PBEsol": 3.82, "RPBE": 3.15}, {"member": "(101)"}, {"member": "(103)"}, {"member": "(110)", "note": "Its cell has 125 sites. In r²SCAN the Ru adatom on (110) rests at 0 K as Ru on Al's site and Al adatom, which is 0.67 eV lower, and its barrier counts from there. From the route's own lowest form its barrier is 0.28 eV in r²SCAN. The search found other magnetic states, lower by up to 0.18 eV in r²SCAN. Their energies are used, but their structures weren't relaxed again. r²SCAN tends to overstate metals' magnetism. In r²SCAN the Al adatom on (110) forms for under 0.15 eV, so in equilibrium this face wouldn't stay as it was cut. Among the single defects, which set the chemical potentials: The search found other magnetic states, lower by up to 0.53 eV in r²SCAN, 0.19 eV in PBEsol and 0.26 eV in RPBE. Their energies are used, but their structures weren't relaxed again. r²SCAN tends to overstate metals' magnetism.", "r²SCAN": 2.58, "PBEsol": 2.81, "RPBE": 2.38}, {"member": "(112)", "note": "Its cell has 92 sites. The search found other magnetic states, lower by up to 0.19 eV in r²SCAN. Their energies are used, but their structures weren't relaxed again. r²SCAN tends to overstate metals' magnetism. In r²SCAN the Al adatom on (112) forms for under 0.15 eV, so in equilibrium this face wouldn't stay as it was cut. In r²SCAN the Ru vacancy on (112) forms for under 0.15 eV, so in equilibrium this face wouldn't stay as it was cut. Among the single defects, which set the chemical potentials: The search found other magnetic states, lower by up to 0.53 eV in r²SCAN, 0.19 eV in PBEsol and 0.26 eV in RPBE. Their energies are used, but their structures weren't relaxed again. r²SCAN tends to overstate metals' magnetism.", "r²SCAN": 2.41, "PBEsol": 2.57, "RPBE": 2.18}]}]}